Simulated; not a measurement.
{"formula": "YAl2", "space_group": "Fd-3m", "property": "the elastic constants, and the bulk, shear and Young's moduli, in HSE06", "method": {"name": "small strains in HSE06, starting from the crystal as relaxed in HSE06", "program": "dft", "run_in": "HSE06", "as_run": ["The DFT code strained the relaxed crystal in HSE06. Its stresses are corrected for a coarse k-mesh by runs of r²SCAN. r²SCAN has next to no gap there, so that correction is rough."], "in_general": "The crystal is relaxed in HSE06, with D3 dispersion if its ground state is in HSE06+D3 or has layers, chains or molecules, and strained slightly along each independent direction, in its magnetic order. Each cell's atoms are relaxed on a coarse k-mesh, and r²SCAN's change of stress on a fine one corrects for that, except in magnetic, correlated or nearly gapless insulators. The moduli are Hill's means at 0 K. The DFT code relaxes the crystal and each strained cell's atoms, and gives the stresses. Our own scripts combine them and fit the constants.", "caveats": ["Those differ slightly, which adds to the error of any difference between the runs, and can by itself fail a check."]}, "caution": "Some of these results are doubtful; see the notes after them.", "values": {"bulk_modulus_in_HSE06_in_GPa": 84, "shear_modulus_in_HSE06_in_GPa": 67, "Young's_modulus_in_HSE06_in_GPa": 159}, "structure": {"origin_choice": 2, "cell": {"a": 7.86}, "sites": [["Y", "8a", 0.125, 0.125, 0.125], ["Al", "16d", 0.5, 0.5, 0.5]], "relaxed_in": "HSE06", "starting_structure": "a calculated one from the Materials Project"}, "notes_on_the_results": {"notes": ["The DFT code strained the relaxed crystal in HSE06. Its stresses are corrected for a coarse k-mesh by runs of r²SCAN. r²SCAN has next to no gap there, so that correction is rough.", "Elastic constants in GPa (atoms relaxed under strains of about 2%): C₁₁ = 187, C₁₂ = 33.1, C₄₄ = 61.3.", "A polycrystal, by Hill's mean: bulk modulus 84.3 GPa, shear modulus 67.1 GPa, Young's modulus 159 GPa, Poisson's ratio 0.19.", "With 216 k-points on the coarse mesh in place of 125, the bulk and shear moduli are 84.3 and 66.4 GPa, and single strains' stiffnesses move by up to 3%.", "Held at the hybrid's lattice and not its own, and with its atoms relaxed, r²SCAN gives a bulk modulus of 84.8 GPa and a shear modulus of 68.1 GPa."], "on_the_method": {"caveats": ["With 216 k-points on the coarse mesh in place of 125, the bulk and shear moduli are 84.3 and 66.4 GPa, and single strains' stiffnesses move by up to 3%."]}}, "run_times": {"this_calculation": ["r²SCAN relaxation in a fixed cell for the elastic constants, 3 runs (6 atoms, 12×12×12 k-mesh): from 6 s (1 step) to 33 s (3 steps) on 16 vCPUs (Intel Xeon), summing to 66 s.", "HSE06 relaxation in a fixed cell for the elastic constants, 2 runs (6 atoms, 5×5×5 k-mesh, 3 steps): 84 to 87 s each on 16 vCPUs (Intel Xeon).", "r²SCAN single point for the elastic constants, 4 runs (6 atoms): from 6 s (5×5×5 k-mesh) to 8 s (6×6×6 k-mesh) on 4 vCPUs (Intel Xeon), summing to 28 s.", "r²SCAN single point for the elastic constants, 2 runs (6 atoms, 12×12×12 k-mesh): 11 to 13 s each on 16 vCPUs (Intel Xeon).", "HSE06 single point for the elastic constants, 2 runs (6 atoms, 6×6×6 k-mesh): 61 to 77 s each on 16 vCPUs (Intel Xeon).", "Together these used 1.8 vCPU-hours."]}}